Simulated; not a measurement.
{"formula": "FeS2", "space_group": "Pa-3", "property": "relaxed structure and ground state", "method": {"name": "r²SCANh", "program": "dft", "in_general": "The crystal is relaxed with density functional theory in a plane-wave PAW code, using r²SCANh, a hybrid of r²SCAN with a tenth of exact exchange, with spin. DFT starts from a learned potential's guess (PET-MAD or PET-OMat) where that lies near the starting structure, and from the starting structure too where the guess goes far. A few collinear magnetic orders are tried wherever a moment survives, and the relaxation keeps the starting symmetry unless such an order lowers it. All this is at 0 K, for perfectly ordered crystals, without zero-point energy, spin–orbit coupling, a Hubbard U or long-range dispersion forces. Here r²SCAN relaxes each crystal first and searches its magnetic orders. r²SCANh then relaxes it again on a coarser k-mesh, and its energy is corrected to the usual mesh by the change that r²SCAN shows between the two. That leaves an error of about 2 meV per atom in an insulator, and up to 20 in a metal. Where both functionals give a crystal no moments and a gap of over 0.15 eV, and r²SCAN shows that the coarser mesh displaces its structure, that is corrected in the same way.", "caveats": ["If this gap lies between the filled and the empty d levels of Fe, a hybrid may overstate it, since in pyrite HSE06 sets such levels over 1 eV farther apart than GW does (Zhang and Jiang, 2021, Front. Chem. 9, 747972)."]}, "structure": {"cell": {"a": 5.415}, "sites": [["Fe", "4a", 0, 0, 0], ["S", "8c", 0.3875, 0.3875, 0.3875]], "relaxed_in": "r²SCANh", "starting_structure": "a measured one from the Crystallography Open Database", "before_relaxation": {"space_group": "Pa-3", "cell": {"a": 5.418}, "sites": [["Fe", "4a", 0, 0, 0], ["S", "8c", 0.3848, 0.3848, 0.3848]]}}, "values": {"volume_Å3_per_atom": 13.23, "density_g_per_cm3": 5.02, "formation_energy_eV_per_atom": -0.452, "band_gap_eV": 2.15, "least_direct_gap_eV": 2.18, "magnetic_order": "none"}, "measured": ["Measured at 295 K: a = 5.418 Å (Zuñiga-Puelles et al., Dalton Transactions, 2019; COD 7700358). The relaxed volume is 0.2% smaller. In the measured cell, the relaxed fractional coordinates put every atom within 0.03 Å of its measured place."], "notes_on_the_results": {"notes": ["Relaxed FeS₂: space group Pa-3, 12 atoms in the primitive cell, 13.23 Å³ per atom, 5.02 g/cm³", "Neighbours: Fe has 6 S at 2.27 Å [FeS₆ octahedron, angles 86 to 94°]. S has 1 S at 2.11 Å and 3 Fe at 2.27 Å. The shortest Fe–Fe distance is 3.83 Å.", "Formation energy: −0.452 eV per atom, from ferromagnetic bcc Fe (space group Im-3m) and orthorhombic S₈ (space group Fddd).", "Magnetism: no moments. No lower state with moments came from a search in r²SCAN, or from a start with high spins in r²SCANh.", "r²SCAN had relaxed the crystal to 13.14 Å³ per atom.", "Band gap (r²SCANh): 2.15 eV, indirect, from a point near k = (0.44, 0, 0) to Γ. The least direct gap is 2.18 eV, at Γ. If this gap lies between the filled and the empty d levels of Fe, a hybrid may overstate it, since in pyrite HSE06 sets such levels over 1 eV farther apart than GW does (Zhang and Jiang, 2021, Front. Chem. 9, 747972). On this structure r²SCAN's gap is 1.19 eV, and its least direct gap is 1.24 eV. Here k is in the reciprocal axes of the conventional cell."]}, "run_times": {"this_calculation": ["r²SCAN single point, 13 runs (12 atoms): from 2 s (5×5×5 k-mesh, light settings) to 1.9 min (432 k-points, spin-polarised) on 4 vCPUs (Intel Xeon), summing to 7.1 min.", "r²SCAN single point, 4 runs (spin-polarised, light settings): from 22 s (12 atoms, 250 k-points) to 2.0 min (24 atoms, 5×5×5 k-mesh) on 16 vCPUs (Intel Xeon), summing to 3.2 min.", "r²SCAN relaxation (12 atoms, 128 k-points, 5 steps): 16 s on 4 vCPUs (Intel Xeon).", "r²SCAN relaxation, 2 runs (24 atoms, 5×5×5 k-mesh, spin-polarised, 8 steps): 1.7 to 2.0 min each on 16 vCPUs (Intel Xeon).", "r²SCANh single point, 3 runs (12 atoms, 54 k-points): from 15 s to 50 s on 16 vCPUs (Intel Xeon), summing to 1.9 min.", "r²SCANh single point, with its SCF unconverged, 2 runs (12 atoms, 54 k-points, spin-polarised): 68 s to 2.5 min each on 16 vCPUs (Intel Xeon).", "PBEsol+U single point, 6 runs (12 atoms, 3×3×3 k-mesh, spin-polarised): 5 to 31 s each on 4 vCPUs (Intel Xeon), summing to 79 s.", "PBEsol+U search for the lowest filling of the orbitals (12 atoms, 3×3×3 k-mesh, spin-polarised, light settings): 23 s on 4 vCPUs (Intel Xeon).", "r²SCANh relaxation, 2 runs (12 atoms, 54 k-points): 3.0 min (4 steps) and 6.8 min (spin-polarised, 6 steps) on 16 vCPUs (Intel Xeon).", "r²SCAN single point with band energies, 3 runs (12 atoms, 54 k-points): from 7 s (bands at 7 k-points) to 12 s (bands at 35 k-points) on 4 vCPUs (Intel Xeon), summing to 28 s.", "r²SCANh single point with band energies (12 atoms, 5×5×5 k-mesh, bands at 2 k-points): 32 s on 16 vCPUs (Intel Xeon).", "Together these used 6.7 vCPU-hours."]}}